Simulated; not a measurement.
{"series": "Ti (in place of Cu) paired with another guest in Cu", "what_changes": "the other guest", "about": "These values are gathered from the members' own records, and the series may have further members that aren't given here. A pair of members is compared in the methods that have both. The methods disagree on it if two put it in opposite orders, each by more than any stated margin, and it's otherwise too close to tell if one is within that margin. Signs are counted likewise. A percentage is null where the mean size is within the margin. Agreement between methods doesn't show that they're right.", "quantities": [{"quantity": "the greatest binding energy among the forms calculated, positive where the two attract, in eV", "methods_and_checks": ["Plane-wave PAW DFT in VASP 6.6.1, at 0 K and with no zero-point energy, in one periodic supercell of the ideal crystal. The learned potential PET-MAD proposed starts, and r²SCAN relaxed them. PBEsol and RPBE are single points on those structures, scaled to each one's own volume, and might themselves prefer others. All three share r²SCAN's corrections for a denser k-mesh and for elastic images. Against five measured pairs of substitutional metals in Cu and Ag, r²SCAN's mean error is 0.03 eV (29%), and it missed our mark on their differences, so close members may be out of order. It binds six measured pairs with interstitial guests in Nb and Ta 8 to 80% too weakly, which met our mark for two interstitials, and missed it for an interstitial with a substitutional guest. Compounds haven't been checked. In three tests in Al and Cu, a larger cell moved r²SCAN's values by 0.001 to 0.08 eV (2 to 60%)."], "members": [{"member": "Al (in place of Cu)", "note": "r²SCAN's are 3.55 Å apart.", "r²SCAN": 0.046, "PBEsol": 0.03, "RPBE": 0.046}, {"member": "B (between the sites)", "note": "r²SCAN's are 2.59 Å apart. Its own record lists doubts.", "r²SCAN": 0.267, "PBEsol": 0.242, "RPBE": 0.244}, {"member": "C (between the sites)", "note": "r²SCAN's are 1.93 Å apart.", "r²SCAN": 0.839, "PBEsol": 0.773, "RPBE": 0.866}, {"member": "Cl (in place of Cu)", "note": "r²SCAN's are 2.35 Å apart.", "r²SCAN": 0.242, "PBEsol": 0.243, "RPBE": 0.249}, {"member": "Co (in place of Cu)", "note": "r²SCAN's are 2.48 Å apart. Its own record lists doubts.", "r²SCAN": 0.158, "PBEsol": 0.461, "RPBE": 0.385}, {"member": "F (in place of Cu)", "note": "r²SCAN's are 1.90 Å apart.", "r²SCAN": 0.798, "PBEsol": 0.767, "RPBE": 0.793}, {"member": "H (between the sites)", "note": "r²SCAN's are 1.96 Å apart.", "r²SCAN": 0.111, "PBEsol": 0.092, "RPBE": 0.137}, {"member": "Mn (in place of Cu)", "note": "r²SCAN's are 3.56 Å apart.", "r²SCAN": 0.039, "PBEsol": 0.044, "RPBE": 0.044}, {"member": "Mo (in place of Cu)", "note": "r²SCAN's are 2.49 Å apart. Its own record lists doubts.", "r²SCAN": 0.472, "PBEsol": 0.442, "RPBE": 0.517}, {"member": "N (between the sites)", "note": "r²SCAN's are 1.83 Å apart. Its own record lists doubts.", "r²SCAN": 1.474, "PBEsol": 1.411, "RPBE": 1.453}, {"member": "O (between the sites)", "note": "r²SCAN's are 1.82 Å apart.", "r²SCAN": 1.327, "PBEsol": 1.311, "RPBE": 1.313}, {"member": "P (in place of Cu)", "note": "r²SCAN's are 2.52 Å apart.", "r²SCAN": 0.303, "PBEsol": 0.27, "RPBE": 0.32}, {"member": "Ru (in place of Cu)", "note": "r²SCAN's are 2.34 Å apart. Its own record lists doubts.", "r²SCAN": 0.808, "PBEsol": 0.762, "RPBE": 0.806}, {"member": "S (in place of Cu)", "note": "r²SCAN's are 2.40 Å apart.", "r²SCAN": 0.359, "PBEsol": 0.335, "RPBE": 0.366}, {"member": "Si (in place of Cu)", "note": "r²SCAN's are 2.63 Å apart.", "r²SCAN": 0.087, "PBEsol": 0.059, "RPBE": 0.137}, {"member": "Ti (in place of Cu)", "note": "r²SCAN's are 4.40 Å apart. Its own record lists doubts.", "r²SCAN": 0.111, "PBEsol": 0.103, "RPBE": 0.116}], "agreement": {"margin": 0.02, "all methods": {"on_each_member's_sign": {"agree": 16, "disagree": 0}, "on_each_pair's_order": {"agree": 106, "disagree": 5, "too_close_to_tell": 9}}, "PBEsol against r²SCAN": {"on_each_member's_sign": {"agree": 16, "disagree": 0}, "on_each_pair's_order": {"agree": 108, "disagree": 4, "too_close_to_tell": 8}, "mean_difference": -0.006, "mean_absolute_difference_as_percent_of_the_mean_size": 9.6, "mean_absolute_difference_in_changes_between_members_as_percent_of_their_mean_size": 12.4}, "RPBE against r²SCAN": {"on_each_member's_sign": {"agree": 16, "disagree": 0}, "on_each_pair's_order": {"agree": 110, "disagree": 4, "too_close_to_tell": 6}, "mean_difference": 0.0219, "mean_absolute_difference_as_percent_of_the_mean_size": 6.5, "mean_absolute_difference_in_changes_between_members_as_percent_of_their_mean_size": 9.9}}}, {"quantity": "the binding energy of the closest form calculated (r²SCAN's lowest of any within 0.15 Å of the least distance), positive where the two attract, in eV", "methods_and_checks": ["Plane-wave PAW DFT in VASP 6.6.1, at 0 K and with no zero-point energy, in one periodic supercell of the ideal crystal. The learned potential PET-MAD proposed starts, and r²SCAN relaxed them. PBEsol and RPBE are single points on those structures, scaled to each one's own volume, and might themselves prefer others. All three share r²SCAN's corrections for a denser k-mesh and for elastic images. Against five measured pairs of substitutional metals in Cu and Ag, r²SCAN's mean error is 0.03 eV (29%), and it missed our mark on their differences, so close members may be out of order. It binds six measured pairs with interstitial guests in Nb and Ta 8 to 80% too weakly, which met our mark for two interstitials, and missed it for an interstitial with a substitutional guest. Compounds haven't been checked. In three tests in Al and Cu, a larger cell moved r²SCAN's values by 0.001 to 0.08 eV (2 to 60%)."], "members": [{"member": "Al (in place of Cu)", "note": "r²SCAN's are 2.72 Å apart.", "r²SCAN": -0.126, "PBEsol": -0.146, "RPBE": -0.071}, {"member": "B (between the sites)", "note": "r²SCAN's are 2.14 Å apart. Its own record lists doubts.", "r²SCAN": 0.123, "PBEsol": 0.089, "RPBE": 0.199}, {"member": "C (between the sites)", "note": "r²SCAN's are 1.93 Å apart.", "r²SCAN": 0.839, "PBEsol": 0.773, "RPBE": 0.866}, {"member": "Cl (in place of Cu)", "note": "r²SCAN's are 2.35 Å apart.", "r²SCAN": 0.242, "PBEsol": 0.243, "RPBE": 0.249}, {"member": "Co (in place of Cu)", "note": "r²SCAN's are 2.48 Å apart. Its own record lists doubts.", "r²SCAN": 0.158, "PBEsol": 0.461, "RPBE": 0.385}, {"member": "F (in place of Cu)", "note": "r²SCAN's are 1.90 Å apart.", "r²SCAN": 0.798, "PBEsol": 0.767, "RPBE": 0.793}, {"member": "H (between the sites)", "note": "r²SCAN's are 1.96 Å apart.", "r²SCAN": 0.111, "PBEsol": 0.092, "RPBE": 0.137}, {"member": "Mn (in place of Cu)", "note": "r²SCAN's are 2.67 Å apart.", "r²SCAN": -0.09, "PBEsol": -0.006, "RPBE": -0.014}, {"member": "Mo (in place of Cu)", "note": "r²SCAN's are 2.49 Å apart. Its own record lists doubts.", "r²SCAN": 0.472, "PBEsol": 0.442, "RPBE": 0.517}, {"member": "N (between the sites)", "note": "r²SCAN's are 1.83 Å apart. Its own record lists doubts.", "r²SCAN": 1.474, "PBEsol": 1.411, "RPBE": 1.453}, {"member": "O (between the sites)", "note": "r²SCAN's are 1.82 Å apart.", "r²SCAN": 1.327, "PBEsol": 1.311, "RPBE": 1.313}, {"member": "P (in place of Cu)", "note": "r²SCAN's are 2.52 Å apart.", "r²SCAN": 0.303, "PBEsol": 0.27, "RPBE": 0.32}, {"member": "Ru (in place of Cu)", "note": "r²SCAN's are 2.34 Å apart. Its own record lists doubts.", "r²SCAN": 0.808, "PBEsol": 0.762, "RPBE": 0.806}, {"member": "S (in place of Cu)", "note": "r²SCAN's are 2.40 Å apart.", "r²SCAN": 0.359, "PBEsol": 0.335, "RPBE": 0.366}, {"member": "Si (in place of Cu)", "note": "r²SCAN's are 2.63 Å apart.", "r²SCAN": 0.087, "PBEsol": 0.059, "RPBE": 0.137}, {"member": "Ti (in place of Cu)", "note": "r²SCAN's are 2.71 Å apart. Its own record lists doubts.", "r²SCAN": -0.078, "PBEsol": -0.144, "RPBE": -0.034}], "agreement": {"margin": 0.02, "all methods": {"on_each_member's_sign": {"agree": 15, "disagree": 0, "too_close_to_tell": 1}, "on_each_pair's_order": {"agree": 109, "disagree": 3, "too_close_to_tell": 8}}, "PBEsol against r²SCAN": {"on_each_member's_sign": {"agree": 15, "disagree": 0, "too_close_to_tell": 1}, "on_each_pair's_order": {"agree": 110, "disagree": 3, "too_close_to_tell": 7}, "mean_difference": -0.0055, "mean_absolute_difference_as_percent_of_the_mean_size": 11.7, "mean_absolute_difference_in_changes_between_members_as_percent_of_their_mean_size": 13.1}, "RPBE against r²SCAN": {"on_each_member's_sign": {"agree": 15, "disagree": 0, "too_close_to_tell": 1}, "on_each_pair's_order": {"agree": 113, "disagree": 2, "too_close_to_tell": 5}, "mean_difference": 0.0384, "mean_absolute_difference_as_percent_of_the_mean_size": 9.5, "mean_absolute_difference_in_changes_between_members_as_percent_of_their_mean_size": 10.4}}}]}